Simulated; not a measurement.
{"step": "CH3CH(CH3)NCH2* → CH3CH(CH3)NCH* + H*", "face": "NiSi(010)", "about": "Part of a network of reactions for the thermal atomic layer deposition of NiSi on itself. The slab was cut from the crystal at rev-vdW-DF2's lattice (a = 5.156, b = 3.364, c = 5.600 Å), and is 6.7 Å thick, with its lowest 40% of atoms held and Ni and Si outermost. In rev-vdW-DF2 its surface energy is 16% above that of the lowest face that was tried, (111), at chemical potentials midway between those of the film's equilibria with its two neighbouring solids. In rev-vdW-DF2's tests of this slab with Cl, CO and an adatom, a finer k-mesh than the energies' moved an energy of adsorption by up to 0.01 eV (0.9%), a wider cell (where the site was the same) by 0.05 eV (3.9%), and more held layers by 0.03 eV (2.3%), where the percentages are of those energies' mean size. Large adsorbates in the wide cell also shift the top atoms sideways, by up to 0.5 Å, which those tests don't cover. ", "method": "Plane-wave PAW DFT in our DFT code. rev-vdW-DF2 made the structures and vibrations, from starts that learned potentials proposed, and r²SCAN+rVV10, optB88-vdW and RPBE are single points on those structures. optB88-vdW is close kin to rev-vdW-DF2, so their agreement shows little, and RPBE has no dispersion, so it binds large fragments too weakly. A star marks what is adsorbed. Each fragment is alone in its cell on a clean face, where a film that grows is crowded and rough. Energies are electronic, with no zero-point energy unless they say so. The slab is Ni40Si40, with its lowest 32 atoms held, in a cell of 1.16 nm² by 25 Å, with a dipole correction. Its k-mesh is 2×2 shifted for structures and 3×3 shifted for energies, which are extrapolated from a Gaussian smearing of 0.2 eV. Each energy had a search for lower electronic states. rev-vdW-DF2's also tested for a magnet, and the other methods have spin only where it found one. Wavenumbers are with the slab held still, so by the reduced mass the stretch of a bond to one of its atoms is too low, by up to about half where that atom is much the lighter. Reactants and products are each at their lowest found, and apart, from runs that aren't among those timed here. Free molecules and solids were relaxed in rev-vdW-DF2 too, in cells and meshes of their own, and each method has one cutoff for them and the slab. Atoms count as bonded within 1.22 times the sum of their covalent radii plus 0.1 Å, and hollows of different stacking aren't told apart.", "search": "The learned potential PET-MAD began 18 scans and 40 guesses with the bonds half made, and refined the lowest, which it also tried at 24 other places. Another learned potential climbed from 32 copies of the lowest tops. DFT tried 5 of the lowest paths, and a lower one may exist. Moves between sites and conformers are taken to be faster than the step. One calculator jumped between all these structures, which is the likely cause of any warning on its trajectory's energy.", "known_errors": ["Against 15 barriers of small molecules on Ru, Rh, Ir and NiAl, derived from measurements (three are those of functionals that match molecular beams, one of them RPBE), the mean absolute error was 0.41 eV (46% of the mean size) in rev-vdW-DF2, 0.50 (55%) in r²SCAN+rVV10, 0.35 (39%) in optB88-vdW and 0.16 (18%) in RPBE. On average rev-vdW-DF2 put the 7 from the gas 0.56 eV (77%) too low, the 5 splittings on the surface 0.29 eV (31%) too low and the 3 recombinations 0.28 eV (22%) too high. In rev-vdW-DF2, 29 differences between them of over 0.2 eV (0.87 on average) were 58% off, and 86% had the right sign. So rev-vdW-DF2 missed our pass mark (0.2 eV and 25%, with differences under 50% off and 85% right in sign). RPBE met it. Trends between faces are barely tested. No measured case had a halogen, a precursor or a large ligand, or was on Mo or a silicide.", "A random 162 steps were searched again on PET-MAD alone, about three times as hard and from another seed. In rev-vdW-DF2 its top was over 0.1 eV lower (about 14% of a typical barrier) in 24, and that much higher in 11. Only 10 of the lower ones were converged saddles that lead to the products, and those were at most 0.5 eV lower.", "As a test of the program alone, VASP made r²SCAN+rVV10 single points on the same structures for 1099 steps of smaller fragments without spin. Its barriers differed from our DFT code's by a mean 0.004 eV (0.6% of their mean size), and by at most 0.03."], "outcome": "The top is a saddle that was converged on DFT's forces, with a negative curvature along its mode. DFT relaxations from its two sides gave the structures before and after it. Those could stop at 0.05 eV/Å, so either may be a shelf and no true minimum.", "top_above_the_reactants_eV": {"rev-vdW-DF2": 1.04, "r²SCAN+rVV10": 1.17, "optB88-vdW": 1.06, "RPBE": 1.08, "range": "0.13 eV, 12% of their mean size (0.13 eV without RPBE)"}, "top_above_the_free_molecule_eV": {"rev-vdW-DF2": -1.48, "r²SCAN+rVV10": -1.75, "optB88-vdW": -1.47, "RPBE": -0.27, "range": "1.48 eV, 119% of their mean size (0.28 eV without RPBE)", "signs": "agree"}, "reaction_energy_eV": {"rev-vdW-DF2": 0.22, "r²SCAN+rVV10": 0.19, "optB88-vdW": 0.19, "RPBE": 0.17, "range": "0.05 eV, 26% of their mean size (0.03 eV without RPBE)", "signs": "agree"}, "rates": {"about": "By transition-state theory, at kT/h over the highest in free energy of the top and the two sides, with no tunnelling, diffusion or count of equivalent paths. Where two fragments meet, a constant is per site, and is to be multiplied by both coverages. The adsorbate's atoms vibrate harmonically on a rigid slab, with imaginary modes and those under 50 cm⁻¹ raised to that, which understates the entropy of what is loosely bound.", "°C": [200, 300, 400], "forward": {"rev-vdW-DF2_zero_point_change_to_the_top_eV": -0.2, "rev-vdW-DF2_prefactor_over_the_top_at_300_°C_per_s": "8.1e+12", "log10_rate_constant_per_s": {"rev-vdW-DF2": [3.9, 5.5, 6.7], "r²SCAN+rVV10": [2.5, 4.4, 5.7], "optB88-vdW": [3.6, 5.3, 6.5], "RPBE": [3.4, 5.2, 6.4], "range": [1.4, 1.1, 1.0], "range_without_RPBE": [1.4, 1.1, 1.0]}}, "backward": {"rev-vdW-DF2_zero_point_change_to_the_top_eV": -0.1, "rev-vdW-DF2_prefactor_over_the_top_at_300_°C_per_s": "4.8e+12", "log10_rate_constant_per_s": {"rev-vdW-DF2": [5.0, 6.3, 7.3], "r²SCAN+rVV10": [3.3, 5.0, 6.1], "optB88-vdW": [4.4, 5.9, 6.9], "RPBE": [4.0, 5.5, 6.6], "range": [1.7, 1.3, 1.2], "range_without_RPBE": [1.7, 1.3, 1.2]}}, "from_the_gas": {"about": "Of an ideal gas that is trapped at every collision, and then either leaves or takes this step, on 15 sites a nm².", "collisions_per_site_and_s_at_10_Pa": [9600.0, 8700.0, 8000.0], "log10_chance_per_collision": {"rev-vdW-DF2": [0.0, 0.0, 0.0], "r²SCAN+rVV10": [0.0, 0.0, 0.0], "optB88-vdW": [0.0, 0.0, 0.0], "RPBE": [-1.4, -1.9, -2.3], "range": [1.4, 1.9, 2.3], "range_without_RPBE": [0.0, 0.0, 0.0]}}}, "in_rev-vdW-DF2": {"apart": {"CH3CH(CH3)NCH2*": "C to 1 Si; N to 1 Ni and 1 Si", "CH3CH(CH3)NCH*": "C to 1 Si; N to 1 Si", "H*": "H to 1 Si"}, "along_the_path": {"before": {"eV_against_the_top_on_the_structures_mesh": -0.98, "parting_C1–H2_Å": 1.11, "bonded": "C to 1 Si; N to 1 Ni and 1 Si"}, "top": {"eV_against_the_top_on_the_structures_mesh": 0.0, "parting_C1–H2_Å": 1.59, "bonded": "C to 1 Si; N to 1 Si"}, "after": {"eV_against_the_top_on_the_structures_mesh": -0.36, "parting_C1–H2_Å": 2.6, "bonded": "C to 1 Si; H to 2 Ni; N to 1 Si"}}, "at_the_top": {"bonds_to_the_slab_Å": {"C1–Si(s)": [1.91], "N4–Si(s)": [1.82]}, "own_bonds_Å": {"C1–N4": 1.36, "N4–C5": 1.49, "C5–C7": 1.53, "C5–C11": 1.53}, "bader_charge_e": -1.23, "bader_charges_e": {"C1": -0.16, "N4": -1.39, "C5": 0.34, "C7": 0.02, "C11": 0.01}, "work_function_eV": {"clean": 5.01, "with_it": 4.2}, "largest_move_of_a_slab_atom_Å": 0.16, "wavenumbers_cm-1": "968i 30 75 110 165 201 242 266 275 367 419 453 499 663 729 775 847 901 912 924 998 1106 1110 1154 1228 1282 1297 1345 1346 1364 1422 1424 1439 1445 2916 2918 2929 2984 2988 2994 3013 3017", "structure_Å": "C1 0.00 0.00 1.56; H2 -1.31 -0.69 0.99; H3 -0.41 0.32 2.53; N4 1.03 -0.88 1.63; C5 1.40 -1.48 2.95; H6 0.81 -0.92 3.69; C7 2.88 -1.25 3.24; H8 3.15 -0.19 3.15; H9 3.11 -1.60 4.26; H10 3.51 -1.83 2.54; C11 1.02 -2.95 3.02; H12 1.59 -3.54 2.29; H13 -0.06 -3.10 2.83; H14 1.25 -3.34 4.03; Si(s) -0.31 1.11 0.03; Si(s) 1.78 -1.33 0.03"}}, "notes": ["No barrier was sought between the gas and its adsorbed state."], "run_times": ["a search for a fragment's poses with the learned potential PET-MAD (94 atoms): 523 s on 16 vCPUs (AMD EPYC).", "a search for a step's saddles with the learned potential PET-MAD (94 atoms): 2,430 s on 16 vCPUs (Intel Xeon).", "rev-vdW-DF2 search for a saddle and its ends in our DFT code, with the learned potential PET-MAD choosing the steps, 2 runs (94 atoms): 707 to 711 s each on 16 vCPUs (AMD EPYC).", "rev-vdW-DF2 relaxation of a slab in our DFT code (80 atoms): 40 s on 16 vCPUs (Intel Xeon).", "rev-vdW-DF2 single point on a slab in our DFT code, with a search for lower electronic states, 3 runs (80 to 94 atoms): 38 to 545 s each on 16 vCPUs (Intel Xeon).", "r²SCAN+rVV10 single point on a slab in our DFT code, with a search for lower electronic states, 2 runs (80 to 94 atoms): 216 to 477 s each on 16 vCPUs (AMD EPYC, Intel Xeon).", "optB88-vdW single point on a slab in our DFT code, with a search for lower electronic states, 2 runs (80 to 94 atoms): 35 to 51 s each on 16 vCPUs (AMD EPYC).", "RPBE single point on a slab in our DFT code, with a search for lower electronic states, 2 runs (80 to 94 atoms): 28 to 49 s each on 16 vCPUs (AMD EPYC).", "searches for saddles and their ends with a learned potential, and not DFT (94 atoms): 23 s on one shared H100.", "rev-vdW-DF2 force constants of an adsorbate by finite differences in our DFT code, 3 runs (94 atoms): 425 to 1,044 s each on 16 vCPUs (AMD EPYC, Intel Xeon)."]}